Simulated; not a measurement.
{"formula": "BiGaTi2S6", "space_group": "P2_1/m", "property": "magnetic ordering temperature, exchange couplings and magnons", "method": {"name": "r²SCAN linear response, with a classical Monte Carlo", "program": "The DFT code and UppASD 6.0.2"}, "notes": ["The spins are turned slightly, with all the electrons free to relax, and the energy is mapped on E = −Σ J e·e over pairs of unit vectors, so a positive J favours parallel spins.", "The Curie–Weiss temperature is much rougher than an ordering temperature, and can have the wrong sign where couplings compete.", "A coupling's neighbours are the number of such pairs that an atom of its first site has, on average.", "An element's sites are numbered as they come in the structure.", "The values leave out spin–orbit coupling.", "The remaining notes are on the crystal's structure and ground state.", "r²SCAN can give a metal moments that are too large, or that the real one lacks, and can choose the wrong order."], "caution": "Some of these results are doubtful; see the notes after them.", "structure": {"cell": {"a": 11.09, "b": 3.654, "c": 11.693, "beta": 114.47}, "sites": [["Bi", "2e", 0.0782, 0.25, 0.3639], ["Ga", "2e", 0.6564, 0.25, 0.8929], ["Ti", "2e", 0.2461, 0.25, 0.7699], ["Ti", "2e", 0.4577, 0.25, 0.3755], ["S", "2e", 0.0394, 0.25, 0.8064], ["S", "2e", 0.2509, 0.25, 0.1562], ["S", "2e", 0.4524, 0.25, 0.7212], ["S", "2e", 0.6523, 0.25, 0.0839], ["S", "2e", 0.6541, 0.25, 0.5662], ["S", "2e", 0.8552, 0.25, 0.3943]], "relaxed_in": "r²SCAN", "starting_structure": "a calculated one from the Open Quantum Materials Database"}, "values": {"curie_temperature_K": 44, "mean_field_temperature_K": 556, "curie_weiss_temperature_K": 322, "model_keeps_the_order": true, "magnon_bandwidth_meV": 740, "mean_spins_with_what_they_induce_μB": {"Ti1": 0.98, "Ti2": 1.02}, "chief_couplings": [{"pair": "Ti2–Ti2", "distance_Å": 3.23, "neighbours": 2, "J_meV": 93.3}, {"pair": "Ti2–Ti2", "distance_Å": 3.65, "neighbours": 2, "J_meV": -23.0}, {"pair": "Ti1–Ti1", "distance_Å": 3.65, "neighbours": 2, "J_meV": 8.3}, {"pair": "Ti1–Ti1", "distance_Å": 8.43, "neighbours": 2, "J_meV": 0.7}, {"pair": "Ti1–Ti2", "distance_Å": 4.65, "neighbours": 2, "J_meV": 1.2}, {"pair": "Ti1–Ti2", "distance_Å": 6.47, "neighbours": 1, "J_meV": 1.3}]}, "ground_state": {"method": "r²SCAN", "program": "dft", "energy_above_hull_meV_per_atom": 64, "magnetic_order": "ferromagnetic", "kind_of_order_is_decided_in_this_method": false}, "notes_on_the_results": {"notes": ["In this calculation it is a metal.", "All of one atom's couplings add up to: Ti1 +16.7, Ti2 +146 meV. The model fades them out between 12 and 24 Å, and each sum is of the faded ones, though the chief couplings are given whole.", "In the model this order is stable against every small turn, so no spiral, canting or other order lies lower.", "Moments this small change their size as they turn, which the model leaves out, so the temperatures may be wrong by a factor of two or more.", "The magnons are from linear spin-wave theory without anisotropy, and the stiffness D of ħω = Dq² is 65 meV Å², the geometric mean of three principal values that run from 45 to 89. That is an exchange stiffness A of 0.24 pJ/m. But the long waves depend too much on distant couplings for that to be given as a value. The higher magnons would be broadened by the electrons' spin flips. The model holds these small moments at a fixed size, so its magnons may be far off.", "The response is on a k-mesh of 216 points, with a smearing of 0.1 eV.", "A metal's distant couplings converge slowly. In our test on 142 metals of up to 16 atoms, by the force theorem, a k-mesh 1.5 times as fine, with the couplings faded out by 36 Å, changed the mean-field temperature by a median 1%. It changed those stiffnesses and magnon speeds that we would give as values by a median 3%, and one in ten by over 14%, and it reversed the order's stability against small turns in 9 of the metals.", "The remaining notes are on the crystal's structure and ground state.", "The magnetic order is undecided, since the lowest states are too close to rank with confidence.", "The ground state's bands, in r²SCAN, touch or overlap only slightly, and that functional can close a real gap."]}, "run_times": {"this_property": ["r²SCAN single point (20 atoms, 40 k-points, spin-polarised, light settings): 8 s on 16 vCPUs (AMD EPYC).", "r²SCAN single point with exchange couplings (20 atoms, 216 k-points, spin-polarised): 8.6 min on 16 vCPUs (Intel Xeon).", "UppASD, classical Heisenberg Monte Carlo temperature scan with the model's ground state and spin waves (4 spins and 1,068 couplings per cell, supercells of some thousands of spins): 9.1 min on 2 vCPUs (AMD EPYC).", "Together these used 2.6 vCPU-hours."]}}